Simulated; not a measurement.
{"formula": "RbNa2InBr4", "space_group": "P2/m", "property": "effective masses", "method": {"name": "r²SCAN+rVV10 without spin–orbit coupling or phonons, as the bare bands' conductivity masses, averaged over each edge's carriers at 300 K", "program": "The DFT code and BoltzTraP2 26.3.1", "known_error": "In our tests against HSE06 with spin–orbit coupling, r²SCAN's mean masses were 8% off for the electrons of 12 semiconductors and 13% off for the holes of nine, which were mostly too light."}, "notes": ["A carrier's mass is the harmonic mean over directions.", "The distance to the next band is the least at one k-point, among the states within 0.1 eV of the edge.", "Spin–orbit coupling on its heavy atoms can change the masses markedly.", "Coordinates of k are in the reciprocal axes of the conventional cell.", "The remaining notes are on the crystal's structure and ground state.", "The gap of a halide in r²SCAN+rVV10 is typically 25 to 35% too narrow, by our tests."], "values": {"electron_mass_mₑ": 0.75, "electron_masses_by_direction_mₑ": {"at 17° from the normal to the ab plane": 0.51, "along b": 0.72, "at 17° from a": 1.5}, "electron_density_of_states_mass_mₑ": 1.1, "effective_density_of_conduction_states_at_300_K_per_cm3": 2.9e+19, "conduction_bottom_at": "zone-boundary point k = (0.5, 0.5, −0.5)", "distance_to_the_next_conduction_band_eV": 0.7, "hole_mass_mₑ": 1.3, "hole_masses_by_direction_mₑ": {"at 5° from the normal to the ab plane": 0.52, "along b": 3.8, "at 5° from a": 5.1}, "hole_density_of_states_mass_mₑ": 2.8, "effective_density_of_valence_states_at_300_K_per_cm3": 1.2e+20, "valence_top_at": "zone-boundary point k = (0, 0, 0.5)", "distance_to_the_next_valence_band_eV": 1.36}, "structure": {"cell": {"a": 7.548, "b": 4.371, "c": 7.968, "beta": 108.44}, "sites": [["Rb", "1a", 0, 0, 0], ["Na", "1f", 0, 0.5, 0.5], ["Na", "1g", 0.5, 0, 0.5], ["In", "1e", 0.5, 0.5, 0], ["Br", "2m", 0.2428, 0, 0.7151], ["Br", "2n", 0.2669, 0.5, 0.2872]], "relaxed_in": "r²SCAN+rVV10", "starting_structure": "a calculated one from the Alexandria database"}, "ground_state": {"method": "r²SCAN+rVV10", "program": "dft", "energy_above_hull_meV_per_atom": 44, "magnetic_order": "none"}, "run_times": {"this_property": ["r²SCAN+rVV10 single point with band energies, 5 runs (8 atoms, 36 k-points): from 3 s (bands at 72 k-points) to 14 s (bands at 320 k-points) on 16 vCPUs, summing to 50 s.", "BoltzTraP2, band interpolation and Boltzmann transport (8 atoms, 2 bands, 583 irreducible k-points): 5 s on 4 vCPUs (Intel Xeon).", "Together these used 14 vCPU-minutes."]}}